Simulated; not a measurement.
{"material": "amorphous Si₆₄Al₂₅P₁₁ oxide", "nominal_atomic_percent": {"Al": 8.53, "O": 65.87, "P": 3.75, "Si": 21.84}, "how_its_cells_were_made": "The learned potential PET-MAD-S 1.6 cooled 6 melts of about 98 atoms (starting temperature 4000 to 4400 K) at 88 to 96 K/ps, with its pressure corrected to DFT's, to 45% of their starting temperature, and then to 300 K in a few ps. VASP, in r²SCAN+rVV10 without spin, then relaxed each glass's atoms and volume at 0 K. Springs kept the hot anions from pairing. So fast a quench leaves more disorder than a real glass has, and the composition may really crystallise or unmix.", "cells": 6, "density": {"method": "The volume that VASP's r²SCAN+rVV10 gave after the learned potential's quench.", "known_error": "It was 4% from the measured density (root mean square) in 45 oxide glasses and dense films.", "g_per_cm3": 2.31}, "thermal_conductivity": {"method": "Calculated by the harmonic theory of Allen and Feldman, in r²SCAN+rVV10 without spin, by our plane-wave PAW DFT code. That relaxed each cell's atoms again at its volume, to 0.003 eV/Å, and found its force constants by perturbation theory, at 500 eV and Γ. They were interpolated to 4×4×4 wavevectors, with the long-ranged forces of the Born charges. A mode's diffusivity sums its couplings to the others by the heat flux, and we gave that sum's delta function a Gaussian's standard deviation of 1.5 to 1.6 meV, which is four spacings of the lower half of the modes. The modes have Bose–Einstein statistics, and the structure is frozen at every temperature. Anharmonicity, the long free paths of sound waves, any electrons' heat and a film's interfaces are left out.", "known_error": "It usually reads low, and it failed its check on films. For about 55 bulk oxide glasses at room temperature, it gave a median 0.8 of the measured value, and 0.65 to 1.1 for eight in ten. About a quarter of those were measured as diffusivities, which we multiplied by our own heat capacities. For 19 oxide and nitride films the median was 0.8 too, but that range was 0.5 to 1.6, and it predicted the changes between one laboratory's films no better than assuming none. In–Zn and In–Ga–Zn oxides read 0.45 to 0.75, and no oxide of Hf or Zr could be checked. Other temperatures are nearly unchecked, and the cold values can be much lower still, as Si₃N₄'s was at 100 K.", "numerical_tests": "In tests on three to fourteen oxide cells each, other k-points, a higher cutoff or HSE06 moved the value at 300 K by under 2%. Twice the atoms moved Al₂O₃'s by 2%, and SiO₂'s by −1 ± 8%. VASP's force constants, with our own sum, agreed within 3% in two cells.", "cautions": ["Some of these results are doubtful; see the notes after them."], "at_300_k_w_per_m_k": 0.908, "its_standard_error_over_the_cells": 0.02, "by_cell_at_300_k_w_per_m_k": {"1": 0.877, "2": 0.899, "3": 0.884, "4": 0.89, "5": 0.986, "6": 0.913}, "thermal_diffusivity_at_300_k_mm2_per_s": 0.528, "by_temperature_w_per_m_k": {"100 K": 0.454, "150 K": 0.63, "200 K": 0.752, "250 K": 0.841, "300 K": 0.908, "400 K": 1.0, "500 K": 1.06, "600 K": 1.1}, "notes_on_the_results": {"cautions": ["In cell 2, some interpolated modes away from Γ are imaginary, and are left out."]}}, "minimum_thermal_conductivity": {"method": "Cahill and Pohl's formula, for comparison, with the speeds of sound from Voigt's averages of VASP's r²SCAN+rVV10 elastic constants. For those a learned potential proposed how the ions follow a strain.", "known_error": "For about 75 oxides and nitrides, the value at 300 K was a median 1.0 times the measured one, and 0.7 to 1.6 for eight in ten. Such cells' Young's moduli average about a fifth under the measured ones, so the speeds are probably a tenth low.", "longitudinal_and_transverse_speeds_km_per_s": [6.03, 3.52], "at_300_k_w_per_m_k": 1.1, "at_high_temperature_w_per_m_k": 1.2}, "thermodynamics": {"method": "Our harmonic sums over the same r²SCAN+rVV10 modes of our DFT code, at constant volume.", "known_error": "They weren't checked against measurements. They leave out anharmonicity, expansion, the glass transition and the configurational entropy.", "heat_capacity_j_per_g_k": {"100 K": 0.266, "150 K": 0.418, "200 K": 0.547, "250 K": 0.654, "300 K": 0.745, "400 K": 0.881, "500 K": 0.975, "600 K": 1.04}, "vibrational_entropy_at_300_k_j_per_k_and_mole_of_atoms": 14.3, "zero_point_energy_mev_per_atom": 102.0}, "vibrations": {"method": "Our sums over the same harmonic r²SCAN+rVV10 modes and Allen–Feldman diffusivities of our DFT code, with the cells pooled. A participation ratio is 1 where all atoms share a mode's energy equally.", "known_error": "They weren't checked against measurements. In four cells of various glasses, VASP's wavenumbers agreed within about 5 cm⁻¹ (root mean square). So small a cell describes the lowest band poorly, and overstates a localised mode's participation ratio.", "columns": ["per cent of the modes", "their mean diffusivity in mm²/s", "per cent of the conductivity at 300 K", "their mean participation ratio at Γ", "per cent of the infrared intensity at Γ, by the Born charges of every cell"], "by_wavenumber_per_cm": {"0 to 100": [6.0, 0.945, 17.8, 0.47, 0.1], "100 to 200": [11.8, 0.785, 27.8, 0.5, 0.4], "200 to 300": [12.1, 0.621, 21.1, 0.47, 1.4], "300 to 400": [13.0, 0.435, 14.2, 0.47, 5.3], "400 to 500": [11.6, 0.314, 8.0, 0.44, 10.2], "500 to 600": [6.2, 0.294, 3.3, 0.4, 4.3], "600 to 700": [6.1, 0.333, 3.0, 0.35, 4.5], "700 to 800": [7.7, 0.263, 2.4, 0.3, 6.9], "800 to 900": [4.7, 0.139, 0.6, 0.2, 5.2], "900 to 1000": [2.3, 0.049, 0.1, 0.06, 7.1], "1000 to 1100": [7.9, 0.164, 0.7, 0.17, 33.6], "1100 to 1200": [7.4, 0.256, 0.7, 0.22, 16.3], "1200 to 1300": [2.8, 0.254, 0.2, 0.11, 4.1], "1300 to 1400": [0.3, 0.027, 0.0, 0.03, 0.6]}}, "dielectric_response": {"method": "Perturbation theory in r²SCAN+rVV10 by our DFT code, on a shifted 2×2×2 mesh, with the ions' part from the harmonic modes at Γ. One soft mode can dominate that part in a cell, so these are medians over every cell.", "known_error": "These weren't themselves checked against measurements. In 356 oxide cells both constants were a median 2% above those of a method in VASP, whose static constant erred by about 25% against measured oxides. That one was 1.6 to 1.8 times too high for five of nine films with much La or Zr, and only 0.4 to 0.6 of the four highest measured constants, those of Nb₂O₅, SrTa₂O₆, LaLuO₃ and a bismuth borate.", "electronic_dielectric_constant": 2.19, "static_dielectric_constant": 4.29, "mean_born_charges_e": {"Al": 2.71, "O": -1.61, "P": 3.5, "Si": 3.21}}, "run_times": ["r²SCAN+rVV10 relaxation, perturbation theory with a field and Allen–Feldman sums in our DFT code, 6 runs (97 to 100 atoms): 262 to 551 s each on 16 vCPUs (AMD EPYC)."]}